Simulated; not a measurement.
{"formula": "Sc2TeSe2", "space_group": "Immm", "property": "point defect", "of": {"defect": "interstitial H"}, "method": {"name": "HSE06 supercell at one k-point, with the atoms held where r²SCAN+rVV10 left them after a search in PBEsol, and corrected for its size", "program": "VASP 6.6.1, with our DFT code for the band gap and the permittivities, and pydefect 0.10.1 for the correction", "known_error": "Hydrogen's levels were 0.09 eV from measured ones on average in eight semiconductors."}, "notes": ["Charges from +1 to −1 were calculated, in a supercell of 50 atoms whose images lie 11.4 Å apart. There, at one mean-value k-point, away from Γ, VASP relaxed ten defect structures with PBEsol, and then, with r²SCAN+rVV10, the best at each charge that the defect held. A relaxation stops, often at its first step in the second functional, once it is predicted to gain under 4 meV more in the first or 8 meV in the second, and that gain is counted. One that runs out of steps may have up to 50 meV left. The size correction (after Kumagai and Oba) uses a static permittivity of 17 to 25 by axis.", "Only its likeliest places were calculated, so a lower one may have been missed. Only the nearest neighbours are listed, so longer bonds may be left out.", "The remaining notes are on the crystal's structure and ground state.", "Without spin–orbit coupling, a narrow gap in r²SCAN+rVV10 of a compound of Sb, Te, Hg or Tl can be too wide as well as too narrow.", "With spin–orbit coupling a gap in r²SCAN+rVV10 is usually too narrow, so it needn't be nearer the real one than the gap without."], "values": {"host_band_gap_eV": 1.34, "stable_charges": [1, -1], "transition_levels": [{"charges": "+1/-1", "above_valence_band_eV": 1.15, "below_conduction_band_eV": 0.19}]}, "structure": {"cell": {"a": 3.96, "b": 5.354, "c": 12.522}, "sites": [["Sc", "4i", 0, 0, 0.1687], ["Te", "2b", 0, 0.5, 0.5], ["Se", "4j", 0.5, 0, 0.3142]], "relaxed_in": "r²SCAN+rVV10", "starting_structure": "a calculated one, made by putting other elements into a structure from the Materials Project or the Crystallography Open Database and relaxing it with the learned potential PET-OMat"}, "ground_state": {"method": "r²SCAN+rVV10", "program": "our DFT code", "energy_above_hull_meV_per_atom": 33, "magnetic_order": "none"}, "notes_on_the_results": {"notes": ["VASP then ran HSE06 on two of the defect's structures and on the perfect cell, with the atoms held. Those are the states that were stable in r²SCAN or might become so, and the hybrid hasn't tested any other charge. The valence-band top is the perfect cell's highest level, moved by r²SCAN's step from its k-point to the true top, and the gap of 1.3 eV is HSE06's by our DFT code. These values leave out spin–orbit coupling, which narrows the ground state's gap by 0.15 eV.", "As the Fermi level rises through the gap, the defect's charge goes from +1 to −1. (+1/−1) lies 1.15 eV above the valence-band top and 0.19 eV below the conduction-band bottom. It takes more than one electron at once (negative U), and there the charge 0 lies 0.18 eV higher by a hydrogen-like estimate.", "Counting from the valence-band top, the study from r²SCAN+rVV10's energies, in the same gap, has (+1/−1) at 1.01 eV.", "At a charge of +1, it has 1 Te at 1.68 Å. At a charge of −1, it has 3 Sc at 2.04 to 2.10 Å and 1 Se at 2.49 Å."]}, "run_times": {"this_property": ["Our DFT code, r²SCAN single point, 2 runs (5 atoms): 7 s (72 k-points) and 12 s (320 k-points) on 4 vCPUs (AMD EPYC).", "Our DFT code, r²SCAN single point with band energies, 2 runs (5 atoms, 72 k-points): 8 s (bands at 28 k-points) and 10 s (bands at 78 k-points) on 4 vCPUs (AMD EPYC).", "Our DFT code, HSE06 single point with band energies (5 atoms, 135 k-points, bands at 6 k-points): 76 s on 16 vCPUs (AMD EPYC).", "Our DFT code, r²SCAN single point with band energies (5 atoms, 144 k-points, bands at 4 k-points): 7 s on 4 vCPUs (AMD EPYC).", "Our DFT code, r²SCAN DFPT Γ-point phonons, permittivity and Born charges with their ground state (5 atoms, 135 k-points, further k-points of its own for the field's response): 27 s on 16 vCPUs (AMD EPYC).", "pydefect, finite-size charge corrections, 12 runs: 2 to 4 s each on 4 vCPUs (AMD EPYC), summing to 34 s.", "Its runs, timed or not, include those on the perfect crystal, and the semilocal search for the defect's structures."]}}